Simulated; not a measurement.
{"formula": "La3AcRu", "space_group": "C2/m", "property": "optical response and colour of a metal", "method": {"name": "r²SCAN", "program": "dft", "known_error": "In our tests on 21 metals, its reflectance near 633 nm missed the measured one by 4 percentage points in the median, but by 19 to 28 in copper, TiN and AuAl₂, and in an earlier test by 38 in VN."}, "notes": ["The spectrum is that of independent particles, without local fields or spin–orbit coupling. The free electrons' damping isn't calculated, but taken as 0.1 eV. The transitions between bands are smeared by 0.1 eV, and their lifetimes, which would smooth peaks and dips, are left out.", "A reflectance is a flat surface's at normal incidence, and the colour is that of its mirror reflection in daylight. They and ε are means over polarisations. The film is free-standing and has that mean ε, and the sunlight is AM1.5G. The sphere is far smaller than the wavelength, and a value for a range is a mean over photon energy.", "r²SCAN misplaces the f levels of La, so the transitions from or to them are unreliable.", "The lowest plasmon is taken as the first energy at which ε₁ rises through zero with an ε₂ under 2, or under 5 if that zero is sharp. The strongest peak of energy loss can lie far higher. Over 8 eV ε₁ often grazes zero, so the plasmon can be many eV wide, and another zero could have counted. Its energy hasn't been tested against measurement."], "values": {"unscreened_plasma_energy_of_free_electrons_eV": 2.26, "least_unscreened_plasma_energy_over_polarisations_eV": 2.13, "polarisation_of_plasmon_and_onset": "none, as they are those of the mean ε", "lowest_plasmon_eV": 10.44, "interband_onset_eV": null, "reflectance_percent": {"450 nm": 53, "550 nm": 60, "633 nm": 59, "650 nm": 59}, "permittivity_at_633_nm": {"ε1": -4.2, "ε2": 21}, "interband_ε2": {"0.5 eV": 79, "0.75 eV": 53, "1 eV": 41, "1.25 eV": 32, "1.5 eV": 25, "2 eV": 21, "3 eV": 11, "5 eV": 5.5}, "plasmonic_quality_−ε1/ε2_at_633_nm": 0.2, "colour_CIELAB": {"L*": 81, "a*": -2, "b*": 6, "C*": 6}, "sunlight_absorbed_by_an_opaque_piece_percent": 40, "daylight_through_a_10_nm_film_percent": 24, "width_of_hyperbolic_range_eV": 0.0, "absorption_of_a_small_sphere_in_water_um2_per_um3": {"400 to 700 nm": 18, "700 to 1350 nm": 4.9}, "mean_interband_ε2_from_800_to_2500_nm": 43}, "structure": {"cell": {"a": 12.664, "b": 8.852, "c": 8.86, "beta": 133.64}, "sites": [["La", "4i", 0.0355, 0, 0.3264], ["La", "8j", 0.2496, 0.2114, 0.2069], ["Ac", "4i", 0.4533, 0, 0.739], ["Ru", "4i", 0.2386, 0, 0.8624]], "relaxed_in": "r²SCAN", "starting_structure": "a guess, made by putting other elements into another crystal's structure, and relaxing or resizing it with learned potentials"}, "ground_state": {"method": "r²SCAN", "program": "dft", "energy_above_hull_meV_per_atom": 0, "magnetic_order": "none"}, "notes_on_the_results": {"notes": ["The free electrons' plasma energy is 2.26 eV (2.3 along b, 2.3 perpendicular to the bc plane and 2.1 along c). With the transitions between bands, the lowest plasmon lies at 10.44 eV, where the mean ε₁ rises through zero and ε₂, with the free electrons' part, is 0.56.", "The mean ε₂ of the transitions between bands is already over 1 at 0.3 eV, the lowest energy that is looked at, so no onset is given. A clear window, in which it stays under 1 just above the plasmon, is looked for only where the plasmon lies under 5 eV.", "At 633 nm, by axis, ε is −7.7 + 22i along b, −6.8 + 21i nearly perpendicular to the bc plane and 1.8 + 21i at 7° from c. Depending on the polarisation, the reflectance runs from 53 to 63%, a contrast of 9 points by the unrounded values.", "The absorption of a small sphere of it in water has no strong, clear peak between 0.5 and 5 eV, but rises to 96 μm² per μm³ by 5 eV. The sphere's plasmon needs ε₁ near −3.5 and a small ε₂.", "From 0.71 eV to 2.04 eV, ε₁ is negative for one polarisation and positive for another, and that is the widest of several such stretches. But to count as hyperbolic it has to be larger in size than ε₂ in both, and no such range is 0.05 eV wide. Within that stretch it comes nearest at 1.04 eV, where ε is −11 + 46i along b and 6.0 + 27i at 3° from c."]}, "run_times": {"this_property": ["r²SCAN single point with independent-particle optics (10 atoms, 180 k-points, 201 empty bands, k·p interpolation between the k-points): 1.7 h on 16 vCPUs (Intel Xeon)."]}}